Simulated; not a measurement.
{"series": "The ions of Zr(NH2)₃₋ₙ(NMe2)ₙ, in the gas", "what_changes": "the number of NH2 ligands that NMe2 replaces, n", "about": "These values are gathered from the members' own records, and the series may have further members that aren't given here. A pair of members is compared in the methods that have both. The methods disagree on it if two put it in opposite orders, each by more than any stated margin, and it's otherwise too close to tell if one is within that margin. Signs are counted likewise. A percentage is null where the mean size is within the margin. Agreement between methods doesn't show that they're right.", "quantities": [{"quantity": "the vertical ionisation energy, in eV", "methods_and_checks": ["Single points in PySCF, in a triple-zeta basis with diffuse functions (quadruple zeta for CCSD(T)), on ωB97X-D3(BJ) structures, with a shared spin–orbit shift and, unless the value is vertical, zero-point energy. A member may never have been made. The check that follows covers only the members that are marked as within it. On 24 measured vertical ionisation energies of transition metals' compounds (d⁰ and d¹⁰ halides and oxides, metallocenes and two carbonyls), ωB97M-V is off by a mean of 0.22 eV (2.3%), which passes the limit of 5% that was set beforehand, as do its trends."], "members": [{"member": "Zr(NH2)3", "ωB97M-V": 5.79, "PBE0-D3(BJ)": 5.81, "r²SCAN-D4": 5.8, "B2GP-PLYP-D3(BJ)": 5.77, "CCSD(T)": 5.85}, {"member": "Zr(NH2)2(NMe2)", "ωB97M-V": 5.56, "PBE0-D3(BJ)": 5.57, "r²SCAN-D4": 5.56, "B2GP-PLYP-D3(BJ)": 5.52, "CCSD(T)": 5.61}, {"member": "Zr(NH2)(NMe2)2", "ωB97M-V": 5.4, "PBE0-D3(BJ)": 5.38, "r²SCAN-D4": 5.39, "B2GP-PLYP-D3(BJ)": 5.32}, {"member": "Zr(NMe2)3", "ωB97M-V": 5.27, "PBE0-D3(BJ)": 5.24, "r²SCAN-D4": 5.24, "B2GP-PLYP-D3(BJ)": 5.17}], "agreement": {"margin": 0.05, "all methods": {"on_each_member's_sign": {"agree": 4, "disagree": 0}, "on_each_pair's_order": {"agree": 6, "disagree": 0}}, "PBE0-D3(BJ) against ωB97M-V": {"on_each_member's_sign": {"agree": 4, "disagree": 0}, "on_each_pair's_order": {"agree": 6, "disagree": 0}, "mean_difference": -0.005, "mean_absolute_difference_as_percent_of_the_mean_size": 0.4, "mean_absolute_difference_in_changes_between_members_as_percent_of_their_mean_size": 10.5}, "r²SCAN-D4 against ωB97M-V": {"on_each_member's_sign": {"agree": 4, "disagree": 0}, "on_each_pair's_order": {"agree": 6, "disagree": 0}, "mean_difference": -0.0075, "mean_absolute_difference_as_percent_of_the_mean_size": 0.2, "mean_absolute_difference_in_changes_between_members_as_percent_of_their_mean_size": 7.6}, "B2GP-PLYP-D3(BJ) against ωB97M-V": {"on_each_member's_sign": {"agree": 4, "disagree": 0}, "on_each_pair's_order": {"agree": 6, "disagree": 0}, "mean_difference": -0.06, "mean_absolute_difference_as_percent_of_the_mean_size": 1.1, "mean_absolute_difference_in_changes_between_members_as_percent_of_their_mean_size": 16.3}, "CCSD(T) against ωB97M-V": {"on_each_member's_sign": {"agree": 2, "disagree": 0}, "on_each_pair's_order": {"agree": 1, "disagree": 0}, "mean_difference": 0.055, "mean_absolute_difference_as_percent_of_the_mean_size": 1.0, "mean_absolute_difference_in_changes_between_members_as_percent_of_their_mean_size": 4.3}}}, {"quantity": "the adiabatic ionisation energy, in eV", "methods_and_checks": ["Single points in PySCF, in a triple-zeta basis with diffuse functions (quadruple zeta for CCSD(T)), on ωB97X-D3(BJ) structures, with a shared spin–orbit shift and, unless the value is vertical, zero-point energy. A member may never have been made. Each ion has the lowest form that any start reached. Other isomers weren't searched for, and may lie lower. The check that follows covers only the members that are marked as within it. On 23 measured adiabatic ionisation energies of transition metals' compounds (small oxides, carbonyls, Cp compounds and three monofluorides), ωB97M-V is off by a mean of 0.22 eV (2.9%), which passes the limit of 5% that was set beforehand, as do its trends."], "members": [{"member": "Zr(NH2)3", "ωB97M-V": 5.72, "PBE0-D3(BJ)": 5.72, "r²SCAN-D4": 5.75, "B2GP-PLYP-D3(BJ)": 5.74, "CCSD(T)": 5.82}, {"member": "Zr(NH2)2(NMe2)", "ωB97M-V": 5.5, "PBE0-D3(BJ)": 5.5, "r²SCAN-D4": 5.53, "B2GP-PLYP-D3(BJ)": 5.48, "CCSD(T)": 5.57}, {"member": "Zr(NH2)(NMe2)2", "ωB97M-V": 5.34, "PBE0-D3(BJ)": 5.33, "r²SCAN-D4": 5.37, "B2GP-PLYP-D3(BJ)": 5.29}, {"member": "Zr(NMe2)3", "ωB97M-V": 5.17, "PBE0-D3(BJ)": 5.14, "r²SCAN-D4": 5.15, "B2GP-PLYP-D3(BJ)": 5.07}], "agreement": {"margin": 0.05, "all methods": {"on_each_member's_sign": {"agree": 4, "disagree": 0}, "on_each_pair's_order": {"agree": 6, "disagree": 0}}, "PBE0-D3(BJ) against ωB97M-V": {"on_each_member's_sign": {"agree": 4, "disagree": 0}, "on_each_pair's_order": {"agree": 6, "disagree": 0}, "mean_difference": -0.01, "mean_absolute_difference_as_percent_of_the_mean_size": 0.2, "mean_absolute_difference_in_changes_between_members_as_percent_of_their_mean_size": 5.5}, "r²SCAN-D4 against ωB97M-V": {"on_each_member's_sign": {"agree": 4, "disagree": 0}, "on_each_pair's_order": {"agree": 6, "disagree": 0}, "mean_difference": 0.0175, "mean_absolute_difference_as_percent_of_the_mean_size": 0.5, "mean_absolute_difference_in_changes_between_members_as_percent_of_their_mean_size": 8.3}, "B2GP-PLYP-D3(BJ) against ωB97M-V": {"on_each_member's_sign": {"agree": 4, "disagree": 0}, "on_each_pair's_order": {"agree": 6, "disagree": 0}, "mean_difference": -0.0375, "mean_absolute_difference_as_percent_of_the_mean_size": 0.9, "mean_absolute_difference_in_changes_between_members_as_percent_of_their_mean_size": 21.5}, "CCSD(T) against ωB97M-V": {"on_each_member's_sign": {"agree": 2, "disagree": 0}, "on_each_pair's_order": {"agree": 1, "disagree": 0}, "mean_difference": 0.085, "mean_absolute_difference_as_percent_of_the_mean_size": 1.5, "mean_absolute_difference_in_changes_between_members_as_percent_of_their_mean_size": 13.6}}}, {"quantity": "the adiabatic electron affinity, in eV", "methods_and_checks": ["Single points in PySCF, in a triple-zeta basis with diffuse functions (quadruple zeta for CCSD(T)), on ωB97X-D3(BJ) structures, with a shared spin–orbit shift and, unless the value is vertical, zero-point energy. A member may never have been made. Each ion has the lowest form that any start reached. Other isomers weren't searched for, and may lie lower. The check that follows covers only the members that are marked as within it. On 36 measured adiabatic electron affinities of transition metals' compounds (mostly oxides and carbonyls, with only two halides), ωB97M-V is off by a mean of 0.20 eV (9.8%), which passes the limit of 12% that was set beforehand, as do its trends."], "members": [{"member": "Zr(NH2)3", "ωB97M-V": 0.08, "PBE0-D3(BJ)": 0.03, "r²SCAN-D4": -0.01, "B2GP-PLYP-D3(BJ)": 0.2, "CCSD(T)": 0.31}, {"member": "Zr(NH2)2(NMe2)", "ωB97M-V": 0.1, "PBE0-D3(BJ)": 0.03, "r²SCAN-D4": 0.01, "B2GP-PLYP-D3(BJ)": 0.2, "CCSD(T)": 0.31}, {"member": "Zr(NH2)(NMe2)2", "ωB97M-V": 0.08, "PBE0-D3(BJ)": 0.01, "r²SCAN-D4": 0.0, "B2GP-PLYP-D3(BJ)": 0.17}, {"member": "Zr(NMe2)3", "note": "Zr(NMe2)3⁻ holds its electron so weakly that more diffuse functions might bind it markedly more.", "ωB97M-V": 0.08, "PBE0-D3(BJ)": 0.08, "r²SCAN-D4": 0.06, "B2GP-PLYP-D3(BJ)": 0.21}], "agreement": {"margin": 0.05, "all methods": {"on_each_member's_sign": {"agree": 1, "disagree": 0, "too_close_to_tell": 3}, "on_each_pair's_order": {"agree": 0, "disagree": 0, "too_close_to_tell": 6}}, "PBE0-D3(BJ) against ωB97M-V": {"on_each_member's_sign": {"agree": 1, "disagree": 0, "too_close_to_tell": 3}, "on_each_pair's_order": {"agree": 0, "disagree": 0, "too_close_to_tell": 6}, "mean_difference": -0.0475, "mean_absolute_difference_as_percent_of_the_mean_size": 55.9, "mean_absolute_difference_in_changes_between_members_as_percent_of_their_mean_size": null}, "r²SCAN-D4 against ωB97M-V": {"on_each_member's_sign": {"agree": 1, "disagree": 0, "too_close_to_tell": 3}, "on_each_pair's_order": {"agree": 0, "disagree": 0, "too_close_to_tell": 6}, "mean_difference": -0.07, "mean_absolute_difference_as_percent_of_the_mean_size": 82.4, "mean_absolute_difference_in_changes_between_members_as_percent_of_their_mean_size": null}, "B2GP-PLYP-D3(BJ) against ωB97M-V": {"on_each_member's_sign": {"agree": 4, "disagree": 0}, "on_each_pair's_order": {"agree": 0, "disagree": 0, "too_close_to_tell": 6}, "mean_difference": 0.11, "mean_absolute_difference_as_percent_of_the_mean_size": 129.4, "mean_absolute_difference_in_changes_between_members_as_percent_of_their_mean_size": null}, "CCSD(T) against ωB97M-V": {"on_each_member's_sign": {"agree": 2, "disagree": 0}, "on_each_pair's_order": {"agree": 0, "disagree": 0, "too_close_to_tell": 1}, "mean_difference": 0.22, "mean_absolute_difference_as_percent_of_the_mean_size": 244.4, "mean_absolute_difference_in_changes_between_members_as_percent_of_their_mean_size": null}}}, {"quantity": "the peak of the total cross section for ionisation by electrons, in Å²", "methods_and_checks": ["The binary-encounter-Bethe (BEB) model, on PySCF's Hartree–Fock orbitals with its threshold moved to DFT's ionisation energy, or on G₀W₀'s levels from ωB97X-D3(BJ). Both have core potentials beyond Ne. On 1 measured peak cross section of a transition metal's compound, BEB on Hartree–Fock's levels is off by 0.30 Å² (2.0%), but that is too few to judge."], "members": [{"member": "Zr(NH2)3", "BEB on Hartree–Fock's levels": 13.0, "BEB on G₀W₀'s levels": 14.9}, {"member": "Zr(NH2)2(NMe2)", "BEB on Hartree–Fock's levels": 18.2, "BEB on G₀W₀'s levels": 20.8}, {"member": "Zr(NH2)(NMe2)2", "BEB on Hartree–Fock's levels": 23.3, "BEB on G₀W₀'s levels": 26.7}, {"member": "Zr(NMe2)3", "BEB on Hartree–Fock's levels": 28.4, "BEB on G₀W₀'s levels": 32.8}], "agreement": {"BEB on G₀W₀'s levels against BEB on Hartree–Fock's levels": {"on_each_member's_sign": {"agree": 4, "disagree": 0}, "on_each_pair's_order": {"agree": 6, "disagree": 0}, "mean_difference": 3.07, "mean_absolute_difference_as_percent_of_the_mean_size": 14.8, "mean_absolute_difference_in_changes_between_members_as_percent_of_their_mean_size": 16.2}}}, {"quantity": "the mean static electronic polarisability, in Å³", "methods_and_checks": ["ωB97M-V without its VV10 term, in PySCF, with all electrons in x2c-TZVPPall and diffuse functions. The polarisability is the electronic part alone, from the dipole in small static fields. The check that follows covers only the members that are marked as within it. On 16 measured polarisabilities (of hydrides, halides, three metallocenes and OsO4), ωB97M-V is off by a mean of 0.31 Å³ (3.6%), which passes the limit of 6% that was set beforehand, as do its trends."], "members": [{"member": "Zr(NH2)3", "ωB97M-V": 12.7}, {"member": "Zr(NH2)2(NMe2)", "ωB97M-V": 16.7}, {"member": "Zr(NH2)(NMe2)2", "ωB97M-V": 20.8}, {"member": "Zr(NMe2)3", "ωB97M-V": 24.8}]}]}